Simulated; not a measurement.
{"fragment": "CH3CH2O", "formula": "C2H5O", "covered_by": "(EtCp)*, 3 in the cell, or 1.9 a nm²", "abbreviations": {"EtCp": "ethylcyclopentadienyl, C7H9"}, "face": "Rh(111)", "about": "Part of a network of reactions for the thermal atomic layer deposition of Rh on itself. The slab was cut from the crystal at rev-vdW-DF2's lattice (a = 3.811 Å), and is 6.6 Å thick, with its lowest 50% of atoms held. In rev-vdW-DF2's tests of this slab with Cl, CO and an adatom, a finer k-mesh than the energies' moved an energy of adsorption by up to 0.01 eV (0.6%), a wider cell (where the site was the same) by 0.04 eV (2.1%), and more held layers by 0.06 eV (3.0%), where the percentages are of those energies' mean size. The clean slab has no moment in rev-vdW-DF2, but r²SCAN+rVV10 has a magnetic state that is 3 meV an atom lower, which isn't used.", "method": "Plane-wave PAW DFT in our DFT code. rev-vdW-DF2 made the structures and vibrations, from starts that learned potentials proposed, and r²SCAN+rVV10, optB88-vdW and RPBE are single points on those structures. optB88-vdW is close kin to rev-vdW-DF2, so their agreement shows little. RPBE has no dispersion, so it binds large fragments too weakly, to the slab and to each other. A star marks what is adsorbed. Energies are electronic, with no zero-point energy unless they say so. PET-MAD ran with D3 dispersion. The slab is Rh100, with its lowest 50 atoms held, in a cell of 1.57 nm² by 25 Å, with a dipole correction. Its k-mesh is 2×2 shifted for structures and 3×3 for energies, which are extrapolated from a Gaussian smearing of 0.2 eV. Each energy had a search for lower electronic states. rev-vdW-DF2's also tested for a magnet, and the other methods have spin only where it found one. In a bond or a structure the slab's atoms are marked (s) and the layer's (l), and z is from the slab's highest atom under the layer alone. Atoms count as bonded within 1.22 times the sum of their covalent radii plus 0.1 Å, and hollows of different stacking aren't told apart. Wavenumbers are with the slab held still, so by the reduced mass the stretch of a bond to one of its atoms is too low, by up to about half where that atom is much the lighter. The layer is held still too, so the stretch of a heavy atom's bond to one of its light atoms can be several times too low. The layer's copies are spectators, and whatever the equation names is added to them. Every structure has that same count, which stay whole on the slab but are arranged anew, and its energy is taken against the layer alone, as its own search arranged it, which needn't be the lowest way. What is added can squeeze the spectators into the rest of a small cell, which can cost more than on a wide face at this coverage. Only a metal atom that is added, bare or in a complex, may bond to spectators, and not if one of its ligands is their like. Any other bond to one counts as another species, and so as another step. Whether such a layer would form, or last at a process's temperature, isn't tested here.", "the_layer_alone_in_rev-vdW-DF2": {"copies_by_their_bonds": {"C to 1 Rh (×5)": 3}}, "known_errors": ["Against 9 binding energies of H, O and small molecules on Ru, Rh and Ir, derived from measurements, the mean absolute error was 0.33 eV (29% of the mean size) in rev-vdW-DF2, 0.49 (43%) in r²SCAN+rVV10, 0.33 (29%) in optB88-vdW and 0.29 (25%) in RPBE. In rev-vdW-DF2, all of them were too strong. RPBE's error is mostly that of NH₃ and two alkanes, which it binds too weakly or not at all. In rev-vdW-DF2, 7 differences between them of over 0.2 eV (0.61 on average) were 25% off, and 100% had the right sign. So rev-vdW-DF2 missed our pass mark (0.2 eV and 25%, with differences under 50% off and 85% right in sign). Trends between faces are barely tested. No measured case had a halogen, a precursor or a large ligand, or was on Mo or a compound.", "That check is of clean faces. Among spectators only two values were checked, water's binding among O on Ru and CO's barrier to burning among O on Rh (with 0.44 of a layer, against the measured 0.5), and the mean absolute error was 0.18 eV (20% of the mean size) in rev-vdW-DF2, 0.33 (37%) in r²SCAN+rVV10, 0.18 (21%) in optB88-vdW and 0.27 (30%) in RPBE. These are too few for a pass.", "A lower arrangement may exist. A fragment that is no step's reactant has seldom had such a start.", "Of 161 random states and tops on covered faces, a search twice as long from another seed found one lower by over 0.1 eV for 29 (18%), by 1.12 eV at most, and only a higher one for 25. It found one for 1 of the 2 that had none.", "In 14 random cases with no spin in the narrower cells, VASP's r²SCAN+rVV10 gave the saddles' heights over their two ends within 0.008 eV of this program's on average (1.0% of their mean size), and 0.04 eV at worst."], "search": "The learned potential PET-MAD relaxed 73 starts, and then 32 changes to the lowest. Some were set aside, as it bonded to a spectator (2 starts); it broke up (1 start). Another learned potential relaxed the lowest again. DFT relaxed 4 of the proposed structures.", "reaction": "2 CH4(g) + H2O(g) → CH3CH2O* + 2.5 H2(g)", "its_energy_eV": {"covered": {"rev-vdW-DF2": 1.42, "r²SCAN+rVV10": 1.51, "optB88-vdW": 1.28, "RPBE": 2.27, "range": "0.99 eV, 61% of their mean size (0.23 eV without RPBE)", "signs": "agree"}, "clean": {"rev-vdW-DF2": 1.19, "r²SCAN+rVV10": 1.19, "optB88-vdW": 1.1, "RPBE": 2.33}}, "rise_from_the_clean_face_eV": {"rev-vdW-DF2": 0.23, "r²SCAN+rVV10": 0.32, "optB88-vdW": 0.18, "RPBE": -0.06, "range": "0.38 eV, 192% of their mean size (0.14 eV without RPBE)", "signs": "differ, but only by RPBE's"}, "in_rev-vdW-DF2": {"bonded": "O to 3 Rh", "bonded_on_the_clean_face": "O to 3 Rh", "bonds_to_the_slab_Å": {"O8–Rh(s)": [2.14, 2.15, 2.16]}, "own_bonds_Å": {"C1–H2": 1.1, "C1–H3": 1.1, "C1–H4": 1.1, "C1–C5": 1.52, "C5–H6": 1.1, "C5–H7": 1.1, "C5–O8": 1.43}, "bader_charge_e": -0.45, "bader_charges_e": {"C1": 0.02, "H2": 0.0, "H3": -0.0, "H4": -0.0, "C5": 0.49, "H6": 0.01, "H7": 0.01, "O8": -0.99}, "work_function_eV": {"the_layer_alone": 3.77, "with_it": 3.69}, "wavenumbers_cm-1": "55 74 108 189 210 268 316 484 788 862 1002 1067 1119 1241 1318 1344 1415 1427 1444 2904 2925 2939 2996 3004", "to_the_nearest_spectators_Å": ["H3–H(l) 2.33", "H2–H(l) 2.56", "H6–H(l) 2.59"], "structure_Å": "C1 0.00 0.00 3.25; H2 0.97 0.36 2.88; H3 -0.77 0.72 2.95; H4 0.03 -0.04 4.35; C5 -0.31 -1.37 2.68; H6 0.47 -2.10 2.96; H7 -1.28 -1.75 3.03; O8 -0.36 -1.32 1.25; Rh(s) -0.38 -2.89 -0.20; Rh(s) -1.74 -0.51 -0.20; Rh(s) 1.00 -0.51 -0.21; H(l) -1.98 2.63 2.39; H(l) 1.00 2.87 2.39; H(l) 2.89 -1.40 2.38"}, "notes": ["Some of the clean face's values are from a cell of another width."], "run_times": ["a search for a fragment's layers with the learned potential PET-MAD (196 atoms): 5,414 s on 16 vCPUs (AMD EPYC).", "anneals by molecular dynamics, and relaxations with a learned potential, and not DFT (148 atoms): 151 s on one shared H100.", "relaxations with a learned potential, and not DFT, 2 runs (148 to 156 atoms): 2 to 3 s each on one shared H100.", "rev-vdW-DF2 relaxation of a slab in our DFT code, 8 runs (148 to 156 atoms): 255 to 1,019 s each on 16 vCPUs (AMD EPYC, Intel Xeon).", "rev-vdW-DF2 single point on a slab in our DFT code, with a search for lower electronic states, 5 runs (148 to 156 atoms): 108 to 1,848 s each on 16 vCPUs (AMD EPYC, Intel Xeon).", "a search for a fragment's poses with the learned potential PET-MAD (108 atoms): 665 s on 16 vCPUs (Intel Xeon).", "a search for a fragment's poses among spectators with the learned potential PET-MAD (156 atoms): 808 s on 16 vCPUs (Intel Xeon).", "r²SCAN+rVV10 single point on a slab in our DFT code, with a search for lower electronic states, 2 runs (148 to 156 atoms): 456 to 562 s each on 16 vCPUs (AMD EPYC, Intel Xeon).", "optB88-vdW single point on a slab in our DFT code, with a search for lower electronic states, 2 runs (148 to 156 atoms): 176 to 185 s each on 16 vCPUs (AMD EPYC, Intel Xeon).", "RPBE single point on a slab in our DFT code, with a search for lower electronic states, 2 runs (148 to 156 atoms): 138 to 149 s each on 16 vCPUs (AMD EPYC).", "rev-vdW-DF2 force constants of an adsorbate by finite differences in our DFT code, 2 runs (156 atoms): 1,041 to 1,070 s each on 16 vCPUs (Intel Xeon)."]}